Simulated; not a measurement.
{"formula": "ZrP2S7", "space_group": "Fddd", "property": "lattice thermal conductivity", "of": {"temperature_K": 600}, "method": {"name": "the phonons' Boltzmann equation with three-phonon, four-phonon and isotope scattering, and wave-like tunnelling between branches, on forces from r²SCAN+rVV10", "program": "The DFT code, phono3py 4.13 and FourPhonon 1.3, with our own scripts for the force constants", "known_error": "In our test of r²SCAN near 300 K on 44 crystals that are bonded in three dimensions, it lay typically 13% above single crystals' measured values and 50% above polycrystals', and one in ten was off by a factor of 2."}, "notes": ["The crystal is taken as perfectly ordered, and any mixing of its elements on one kind of site, as in a solid solution, would usually lower the conductivity, and greatly if their masses differ widely.", "The conductivity is a mean over directions, for the perfect lattice as it is at 0 K, whether or not that survives to this temperature.", "The force constants were fitted to the forces in 36 randomly displaced supercells, with Born charges found by perturbation theory with r²SCAN.", "The strongest bonds set the cubic forces' share, which says little of a loosely held atom.", "The carriers' medians are weighted by the heat that each mode carries, and that of the free path needn't be the product of the other two. These medians follow whichever modes still carry the heat, so more scattering can raise them.", "Branches are counted from the lowest at each wavevector.", "The phonons' mesh has 180 wavevectors, and a listed mode's share of the heat is that of all its equivalent wavevectors together. The modes nearest Γ also stand for the longer waves that the mesh misses, so their shares, and those of the lowest frequencies, depend on the mesh.", "Tunnelling between branches is in the conductivity, and is left out of the shares of the heat and of the medians.", "An element's sites are numbered in the order in which the structure lists them.", "Wavevectors q are in the reciprocal axes of the conventional cell.", "The remaining notes are on the crystal's structure and ground state.", "The gap in r²SCAN+rVV10 is typically 20 to 30% too narrow, by our tests."], "structure": {"origin_choice": 2, "cell": {"a": 8.622, "b": 14.912, "c": 29.794}, "sites": [["Zr", "16g", 0.125, 0.125, 0.0152], ["P", "32h", 0.1294, 0.317, 0.182], ["S", "16f", 0.125, 0.4011, 0.125], ["S", "32h", 0.0318, 0.2836, 0.4242], ["S", "32h", 0.0751, 0.0039, 0.9474], ["S", "32h", 0.0889, 0.3441, 0.732]], "relaxed_in": "r²SCAN+rVV10", "starting_structure": "a calculated one from the Materials Project"}, "values": {"conductivity_W_per_m_K": 1.1, "conductivity_by_axis_W_per_m_K": {"a": 0.81, "b": 1.1, "c": 1.5}, "isotopically_pure_conductivity_W_per_m_K": 1.1, "conductivity_in_100_nm_grains_W_per_m_K": 0.89, "conductivity_by_axis_within_one_100_nm_grain_W_per_m_K": {"a": 0.67, "b": 0.9, "c": 1.1}, "frequency_below_which_heat_is_carried_in_100_nm_grains_cm-1": {"50%": 40, "90%": 132}, "percent_of_heat_by_the_lowest_three_branches_in_100_nm_grains": 55, "lattice_thermal_diffusivity_mm2_per_s": 0.67, "isochoric_heat_capacity_MJ_per_m3_K": 1.65, "heat_carriers": {"median_free_path_nm": 22, "median_speed_km_per_s": 2.1, "median_lifetime_ps": 8.4, "percent_of_heat_capacity_that_carries_half_the_heat": 0.49}, "frequency_below_which_heat_is_carried_cm-1": {"50%": 34, "90%": 100}, "percent_of_heat_by_frequency_cm-1": {"0 to 20": 15, "20 to 40": 43, "40 to 60": 20, "60 to 80": 9, "80 to 100": 3, "100 to 120": 2, "120 to 140": 1, "140 to 160": 1, "160 to 180": 1, "over 180": 5}, "percent_of_heat_by_branch": {"1": 17, "2": 24, "3": 22, "4": 5, "5": 9, "6": 4, "7 to 120": 20}, "modes_that_carry_the_most_heat": [{"branch": 3, "at": "q = (0, 0, 1/3)", "equivalent_wavevectors": 2, "frequency_cm-1": 20, "speed_km_per_s": 5.4, "lifetime_ps": 56, "percent_of_heat": 6.8}, {"branch": 3, "at": "q = (1/5, 0, 1/3)", "equivalent_wavevectors": 4, "frequency_cm-1": 28, "speed_km_per_s": 3.5, "lifetime_ps": 16, "percent_of_heat": 4.0}, {"branch": 2, "at": "q = (0, 1/3, 1/3)", "equivalent_wavevectors": 4, "frequency_cm-1": 22, "speed_km_per_s": 2.7, "lifetime_ps": 22, "percent_of_heat": 3.0}, {"branch": 2, "at": "q = (1/5, 1/3, 1/3)", "equivalent_wavevectors": 8, "frequency_cm-1": 29, "speed_km_per_s": 2.6, "lifetime_ps": 12, "percent_of_heat": 2.6}, {"branch": 2, "at": "q = (0, 0, 1/3)", "equivalent_wavevectors": 2, "frequency_cm-1": 10, "speed_km_per_s": 2.5, "lifetime_ps": 86, "percent_of_heat": 2.3}, {"branch": 1, "at": "q = (0, 0, 1/3)", "equivalent_wavevectors": 2, "frequency_cm-1": 8, "speed_km_per_s": 2.0, "lifetime_ps": 130, "percent_of_heat": 2.3}, {"branch": 2, "at": "q = (1/5, 0, 1/3)", "equivalent_wavevectors": 4, "frequency_cm-1": 22, "speed_km_per_s": 2.3, "lifetime_ps": 22, "percent_of_heat": 2.3}, {"branch": 5, "at": "q = (0, 0, 2/3)", "equivalent_wavevectors": 2, "frequency_cm-1": 40, "speed_km_per_s": 5.2, "lifetime_ps": 16, "percent_of_heat": 2.1}], "heat_capacity_weighted_anharmonic_linewidth_percent_of_frequency": 2.8, "cubic_forces_at_classical_thermal_displacements_percent_of_harmonic": 21, "four_phonon_percent_of_heat_carrying_phonons_scattering": 11, "tunnelling_percent_of_conductivity": 22}, "ground_state": {"method": "r²SCAN+rVV10", "program": "dft", "energy_above_hull_meV_per_atom": 0, "magnetic_order": "none"}, "notes_on_the_results": {"notes": ["The conductivity would be 10% higher without four-phonon scattering, and 7% higher in the relaxation-time approximation.", "Our own correction for the longest sound waves, which phono3py's mesh samples poorly, gives 7% of the conductivity.", "The grains' walls are taken to scatter every phonon. The conductivity in grains includes 0.25 W/(m K) of tunnelling, which was calculated again with the walls' scattering added to the modes' widths. The values by axis within one grain include tunnelling.", "Tunnelling isn't calculated again for the mean values without four-phonon scattering and with one isotope of each element, but is held at 0.25 W/(m K).", "By the fitted force constants, the lowest optical mode at Γ is 43 cm⁻¹, moving the atoms mostly along a, with 56% of its kinetic energy on S (22% on S4 and 18% on S3), 32% on Zr and 12% on P; and the lowest mode of the waves that double the cell, at the zone-boundary point q = (0, 0, 1), is 21 cm⁻¹, moving the atoms mostly along a, with 61% of its kinetic energy on S (20% on S4 and 16% on S3), 22% on Zr and 17% on P. Under 40 cm⁻¹ the fit can be off by tens of cm⁻¹, and can hide a weak instability. A mode can be low because its atoms are heavy, so these shares needn't show which atom is held most loosely.", "A separate calculation of its harmonic spectrum, by frozen waves, found no imaginary mode at its own wavevectors."]}, "run_times": {"this_property": ["Drawing of randomly displaced supercells: 2 s on 4 vCPUs (Intel Xeon).", "r²SCAN+rVV10 single point, 40 runs: from 13 s (120 atoms, 2 k-points) to 1.9 min (200 atoms, 2×2×2 k-mesh) on 16 vCPUs (AMD EPYC), summing to 23 min.", "r²SCAN DFPT permittivity and Born charges with their ground state (40 atoms, 15 k-points, further k-points of its own for the field's response): 65 s on 16 vCPUs (AMD EPYC).", "phono3py and FourPhonon, phonon Boltzmann transport with three-phonon scattering and randomly sampled four-phonon processes, after a fit of force constants to given forces (40 atoms, 180 three-phonon q-points): 13 min on 16 vCPUs (Intel Xeon).", "Together these used 9.8 vCPU-hours."]}}